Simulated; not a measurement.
{"formula": "Rb2CdGeBr6", "space_group": "R-3", "property": "band gap", "method": {"name": "HSE06, without phonons or spin–orbit coupling, but for the values that name the coupling", "program": "dft", "known_error": "In our tests on 31 oxides and halides of Zn, Cd, Ga, In, Ge, Sn or Sb, HSE06's gap was nearly always narrower than the measured one, by 0.55 eV on average."}, "notes": ["Coordinates of k are in the reciprocal axes of the conventional cell."], "structure": {"cell": {"a": 7.77, "c": 18.488}, "sites": [["Rb", "6c", 0, 0, 0.2502], ["Cd", "3a", 0, 0, 0], ["Ge", "3b", 0, 0, 0.5], ["Br", "18f", -0.0005, 0.443, 0.25]], "relaxed_in": "r²SCAN+rVV10", "starting_structure": "a calculated one from the Alexandria database"}, "values": {"band_gap_eV": 2.19, "gap_type": "indirect", "valence_top_at": "zone-boundary point k = (0, 0.5, 1)", "conduction_bottom_at": "zone-boundary point k = (0.5, 0, 0.5)", "least_direct_gap_eV": 2.96, "least_direct_gap_at": "zone-boundary point k = (0, 0, 1.5)", "band_gap_with_spin_orbit_eV": 2.17}, "ground_state": {"method": "r²SCAN+rVV10", "program": "dft", "energy_above_hull_meV_per_atom": 35, "band_gap_eV": 1.75, "magnetic_order": "none"}, "notes_on_the_results": {"notes": ["The gap with spin–orbit coupling is HSE06's, less the 0.02 eV that the coupling takes from the gap in r²SCAN on this structure."]}, "run_times": {"this_property": ["HSE06 single point with band energies, 2 runs (10 atoms, 3×3×3 k-mesh): 23 s (bands at 1 k-point) and 31 s (bands at 4 k-points) on 16 vCPUs (Intel Xeon).", "r²SCAN single point, 2 runs (10 atoms): 8 s (3×3×3 k-mesh) and 16 s (5×5×5 k-mesh) on 4 vCPUs (Intel Xeon).", "r²SCAN single point with band energies, 2 runs (10 atoms, 3×3×3 k-mesh, bands at 48 k-points): 17 to 18 s each on 4 vCPUs (Intel Xeon).", "r²SCAN+SOC single point with band energies (10 atoms, 3×3×3 k-mesh, with a search for the band edges over many further k-points): 10 s on 16 vCPUs (Intel Xeon).", "Together these used 21 vCPU-minutes.", "Of these, the runs added for a study of the band edges with spin–orbit coupling (methods run: r²SCAN, r²SCAN+SOC) used 6.6 vCPU-minutes.", "A calculation may also rest on runs that weren't added for it."]}}